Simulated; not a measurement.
{"formula": "Na2Mn2PaSe6", "space_group": "C2/m", "property": "band gap", "method": {"name": "HSE06, without phonons or spin–orbit coupling", "program": "dft", "known_error": "In our tests HSE06 and r²SCAN disagreed on which magnets are half-metals, as on Co₂MnSi and Co₂FeSi, and we have no test of one spin's gap against measurement."}, "notes": ["HSE06 exaggerates a metal's splitting of the spins, and can make a half-metal of one that really has no such gap, or no moments.", "The calculation keeps the crystal's symmetry, so it could miss a gap that needs orbitals or charges to order, or atoms to pair.", "The remaining notes are on the crystal's structure and ground state.", "Few compounds of Pa have been made, so a missing competing phase is likelier than usual.", "r²SCAN+rVV10 can give a metal moments that are too large, or that the real one lacks, and can choose the wrong order."], "caution": "The crystal's structure or ground state is in some doubt; see the notes after the results.", "values": {"band_gap_eV": 0.0, "gap_of_one_spin_eV": 2.81}, "structure": {"cell": {"a": 6.779, "b": 11.385, "c": 7.394, "beta": 108.7}, "sites": [["Na", "4g", 0, 0.1619, 0], ["Mn", "4h", 0, 0.3307, 0.5], ["Pa", "2c", 0, 0, 0.5], ["Se", "4i", 0.28, 0, 0.2889], ["Se", "8j", 0.2371, 0.1742, 0.7238]], "relaxed_in": "r²SCAN+rVV10", "starting_structure": "a calculated one from the Alexandria database"}, "ground_state": {"method": "r²SCAN+rVV10", "program": "dft", "energy_above_hull_meV_per_atom": 20, "band_gap_eV": 0.0, "band_gap_with_spin_orbit_eV": 0.0, "magnetic_order": "ferromagnetic", "kind_of_order_is_decided_in_this_method": false}, "notes_on_the_results": {"notes": ["The bands touch, cross or nearly do, so any gap is under 0.05 eV.", "The band edges aren't followed once the gap has closed, so how far the bands overlap or have crossed is unknown.", "It is a half-metal in HSE06: the minority spin has a gap of 2.81 eV, with the Fermi level about 1.0 eV above the gap's lower edge.", "In r²SCAN+rVV10 it is a half-metal too.", "The remaining notes are on the crystal's structure and ground state.", "The magnetic order is undecided, since the lowest states are too close to rank with confidence.", "The ground state's bands, in r²SCAN+rVV10, touch or overlap only slightly, and that functional can close a real gap."]}, "run_times": {"this_property": ["HSE06 single point with band energies, 2 runs (11 atoms, 63 k-points, bands at 12 k-points, spin-polarised): 12 to 17 min each on 16 vCPUs (Intel Xeon).", "PBEsol+U single point, 3 runs (11 atoms, 12 k-points, spin-polarised): 17 to 23 s each on 4 vCPUs (Intel Xeon), summing to 58 s.", "PBEsol+U search for the lowest filling of the orbitals (11 atoms, 12 k-points, spin-polarised, light settings): 3.8 min on 4 vCPUs (Intel Xeon).", "Together these used 8.0 vCPU-hours."]}}